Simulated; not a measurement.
{"formula": "CaWO4", "space_group": "I4_1/a", "property": "spin–orbit splittings at the band edges", "method": {"name": "r²SCAN with spin–orbit coupling", "program": "dft", "known_error": "In our tests on 11 semiconductors with no atom heavier than tellurium, r²SCAN's split-off energies were typically 5% under the measured ones (in Carrier and Wei, arXiv:cond-mat/0403409), while its gaps are usually too narrow, and its spin splittings have had only one test against measurement (Sakano et al., arXiv:1205.3005)."}, "notes": ["The bands, and so the gap, were made self-consistent with spin–orbit coupling, with no atom moved.", "The crystal has an inversion, which with time reversal keeps every level twofold, so no band's spins are split.", "The remaining notes are on the crystal's structure and ground state.", "In a wide-gap oxide of Ti, V, Nb, Ta, Mo or W, the gap in r²SCAN is typically 0 to 15% below the measured edge of absorption, by our tests."], "structure": {"origin_choice": 2, "cell": {"a": 5.243, "c": 11.341}, "sites": [["Ca", "4a", 0, 0.25, 0.125], ["W", "4b", 0, 0.25, 0.625], ["O", "16f", 0.1535, 0.0087, 0.711]], "relaxed_in": "r²SCAN", "starting_structure": "a calculated one from the Materials Project"}, "values": {"r²SCAN_gap_without_the_coupling_eV": 4.6, "r²SCAN_gap_with_the_coupling_eV": 4.56, "valence_top_at": "Γ", "conduction_bottom_at": "Γ", "valence_spin_splitting_meV": 0, "valence_spin_splitting_coefficient_α_eV_Å": 0, "conduction_spin_splitting_meV": 0, "conduction_spin_splitting_coefficient_α_eV_Å": 0}, "ground_state": {"method": "r²SCAN", "program": "dft", "energy_above_hull_meV_per_atom": 0, "magnetic_order": "none"}, "notes_on_the_results": {"notes": ["Without the coupling, neither edge is a threefold level that lies clear of the other bands, so no split-off energy is given.", "The remaining notes are on the crystal's structure and ground state.", "The crystal's relaxation began in space group C2/c with 12 atoms in the primitive cell, and ended within 0.03 Å of the higher symmetry of space group I4_1/a.", "An estimate puts this formula's other structure higher. It rests on a stored DFT result in the DFT code's r²SCAN+rVV10, shifted by a fit to the scale of the DFT code's r²SCAN. Only the shift depends on a structure that a learned potential relaxed."]}, "run_times": {"this_property": ["r²SCAN+SOC single point with band energies (12 atoms, 75 k-points, with a search for the band edges): 59 s on 16 vCPUs (Intel Xeon)."]}}